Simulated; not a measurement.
{"formula": "Pb2ZrTiO6", "space_group": "Cm", "property": "effective masses", "method": {"name": "r²SCAN without spin–orbit coupling or phonons, as the bare bands' conductivity masses, averaged over each edge's carriers at 300 K", "program": "The DFT code and BoltzTraP2 26.3.1", "known_error": "Without spin–orbit coupling, masses in compounds of Tl, Pb, Bi, Po or At can be far off, and in our tests on two lead chalcogenides were about four times the measured ones or more."}, "notes": ["A carrier's mass is the harmonic mean over directions.", "The distance to the next band is the least at one k-point, among the states within 0.1 eV of the edge.", "Spin–orbit coupling on its heavy atoms can change the masses markedly.", "The remaining notes are on the crystal's structure and ground state.", "In a wide-gap oxide of Ti, V, Nb, Ta, Mo or W, the gap in r²SCAN is typically 0 to 15% below the measured edge of absorption, by our tests.", "With spin–orbit coupling a gap in r²SCAN is usually too narrow, so it needn't be nearer the real one than the gap without."], "caution": "The crystal's structure or ground state is in some doubt; see the notes after the results.", "structure": {"cell": {"a": 5.962, "b": 5.804, "c": 7.983, "beta": 90.44}, "sites": [["Pb", "2a", 0, 0, 0], ["Pb", "2a", 0.001, 0, 0.5207], ["Zr", "2a", 0.4454, 0, 0.2727], ["Ti", "2a", 0.4693, 0, 0.7731], ["O", "2a", 0.3984, 0, 0.0136], ["O", "2a", 0.4001, 0, 0.5399], ["O", "4b", 0.1559, 0.2506, 0.7797], ["O", "4b", 0.1641, 0.2363, 0.2844]], "relaxed_in": "r²SCAN", "starting_structure": "a calculated one from the Alexandria database"}, "values": {"electron_mass_mₑ": 1.7, "electron_masses_by_direction_mₑ": {"along c": 1.2, "along b": 2.1, "along a": 2.4}, "electron_density_of_states_mass_mₑ": 3.0, "effective_density_of_conduction_states_at_300_K_per_cm3": 1.3e+20, "conduction_bottom_at": "Γ", "distance_to_the_next_conduction_band_eV": 0.0, "hole_mass_mₑ": 0.64, "hole_masses_by_direction_mₑ": {"at 4° from the normal to the ab plane": 0.37, "at 4° from a": 0.91, "along b": 1.1}, "hole_density_of_states_mass_mₑ": 0.7, "effective_density_of_valence_states_at_300_K_per_cm3": 1.5e+19, "valence_top_at": "Γ", "distance_to_the_next_valence_band_eV": 0.78}, "ground_state": {"method": "r²SCAN", "program": "dft", "energy_above_hull_meV_per_atom": 29, "magnetic_order": "none"}, "notes_on_the_results": {"notes": ["The remaining notes are on the crystal's structure and ground state.", "Another structure of this formula, one from the Materials Project in space group P4mm, lies 8 meV per atom below the crystal."]}, "run_times": {"this_property": ["r²SCAN single point with band energies (10 atoms, 64 k-points, bands at 113 k-points): 17 s on 4 vCPUs (Intel Xeon).", "r²SCAN single point with band energies, 4 runs (10 atoms, 64 k-points): from 10 s (bands at 295 k-points) to 12 s (bands at 320 k-points) on 16 vCPUs (AMD EPYC), summing to 43 s.", "BoltzTraP2, band interpolation and Boltzmann transport (10 atoms, 4 bands, 640 irreducible k-points): 9 s on 4 vCPUs (AMD EPYC).", "Together these used 13 vCPU-minutes."]}}